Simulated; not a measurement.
{"formula": "GdCu3(OH)6Cl3", "space_group": "P-3m1", "property": "Mössbauer parameters", "of": {"nucleus": "155Gd"}, "method": {"name": "r²SCAN", "program": "dft", "known_error": "In our tests its isomer shifts missed 17 measured ones by 0.02 mm/s on average, of a range of 0.7."}, "notes": ["The parameters are for atoms at rest. Velocities are for the γ ray of 86.5 keV. They are calculated without the U, on the structure and in the magnetic order that r²SCAN+U gave. The coupling is eQVzz, for the ground level's tabulated quadrupole moment Q of +1270 mb (Stone, IAEA, INDC(NDS)-0833, 2021).", "The isomer shift is against a source in SmPd₃, from the density at the nucleus by a straight line that is fitted to the measured shifts of 17 sites. Thirteen of those sites are in closely related silicides, and none is in an oxide. In our tests on three metals, Vzz was 0.4 to 1.6 times the measured one.", "Spin–orbit coupling is left out, which can move the gradients at and beside Gd. In our tests it moved some heavy elements' by next to nothing, and Bi's in Bi₂Se₃ by over half.", "The gradients are those of the magnetic state, whose order, uneven filling of the orbitals or slight distortion can give a site a gradient or an asymmetry that the structure's symmetry forbids.", "The remaining notes are on the crystal's structure and ground state.", "In our tests on ten oxides and oxychlorides of divalent Cu, the gap in r²SCAN with a U missed measured ones by 0.4 eV on average, and was from 1.0 too narrow to 0.4 too wide.", "r²SCAN+U can choose the wrong magnetic order, or give one to a crystal that really has none."], "caution": "The crystal's structure or ground state is in some doubt; see the notes after the results.", "values": {"sites": {"Gd": {"isomer_shift_mm_per_s": 0.56, "quadrupole_coupling_mm_per_s": 7.01, "Vzz_1e21_V_per_m2": 15.9, "asymmetry": 0.0, "Vzz_axis": "along c"}}}, "structure": {"cell": {"a": 6.814, "c": 5.601}, "sites": [["Gd", "1a", 0, 0, 0], ["Cu", "3e", 0.5, 0, 0], ["O", "6i", 0.193, 0.807, 0.1326], ["H", "6i", 0.2085, 0.7915, 0.3036], ["Cl", "1b", 0, 0, 0.5], ["Cl", "2d", "1/3", "2/3", 0.6332]], "relaxed_in": "r²SCAN+U (U = 3 eV on Cu)", "starting_structure": "a calculated one from the Open Quantum Materials Database"}, "ground_state": {"method": "r²SCAN+U", "program": "dft", "energy_above_hull_meV_per_atom": 0, "magnetic_order": "antiferromagnetic", "kind_of_order_is_decided_in_this_method": false}, "notes_on_the_results": {"notes": ["No hyperfine field is given, since in our tests at Eu and Gd its contact part was 3 to 8 times the whole measured field.", "The remaining notes are on the crystal's structure and ground state.", "The magnetic order is undecided, since the lowest states are too close to rank with confidence.", "In its magnetic order, a distortion shifts atoms by up to 0.03 Å, which is averaged out in the structure that is given.", "The electrons with a U may settle in several states, and this is the lowest that a search found in this cell."]}, "run_times": {"this_property": ["r²SCAN single point, 2 runs (38 atoms, spin-polarised): 20 s (24 k-points) and 3.3 min (96 k-points) on 16 vCPUs.", "r²SCAN single point with electric field gradients (38 atoms, 96 k-points, spin-polarised): 2.0 min on 16 vCPUs (Intel Xeon).", "Together these used 90 vCPU-minutes."]}}